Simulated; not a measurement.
{"formula": "Ca2CeN2", "space_group": "R-3m", "property": "optical response and colour of a metal", "method": {"name": "r²SCAN+rVV10", "program": "dft", "known_error": "In our tests on 21 metals, its reflectance near 633 nm missed the measured one by 4 percentage points in the median, but by 19 to 28 in copper, TiN and AuAl₂, and in an earlier test by 38 in VN."}, "notes": ["The spectrum is that of independent particles, without local fields or spin–orbit coupling. The free electrons' damping isn't calculated, but taken as 0.1 eV. The transitions between bands are smeared by 0.1 eV, and their lifetimes, which would smooth peaks and dips, are left out.", "A reflectance is a flat surface's at normal incidence, and the colour is that of its mirror reflection in daylight. They and ε are means over polarisations. The film is free-standing and has that mean ε, and the sunlight is AM1.5G. The sphere is far smaller than the wavelength, and a value for a range is a mean over photon energy. The dip is the lowest clear local minimum from 390 to 750 nm, and its place is only rough.", "These are the figures of the magnetic order that is given, and can change much with that order. The plasma energy and colour can be far off if the moments are false. Correlation, which makes the electrons of a narrow f band heavier, is left out, so the real plasma energies are probably lower. Local fields would change ε most for light polarised perpendicular to its layers. r²SCAN+rVV10 misplaces the f levels of Ce, so the transitions from or to them are unreliable.", "The lowest plasmon is taken as the first energy at which ε₁ rises through zero with an ε₂ under 2, or under 5 if that zero is sharp. The strongest peak of energy loss can lie far higher. Over 8 eV ε₁ often grazes zero, so the plasmon can be many eV wide, and another zero could have counted. Its energy hasn't been tested against measurement.", "The remaining notes are on the crystal's structure and ground state.", "r²SCAN leaves the 4f electron of trivalent Ce at the Fermi level, which can make an insulator a metal. A partly filled 4f shell has several states in r²SCAN, and a calculation can end in one that is up to 0.1 eV per atom above the lowest.", "r²SCAN+rVV10 can give a metal moments that are too large, or that the real one lacks, and can choose the wrong order."], "caution": "The crystal's structure or ground state is in some doubt; see the notes after the results.", "values": {"unscreened_plasma_energy_of_free_electrons_eV": 2.49, "least_unscreened_plasma_energy_over_polarisations_eV": 0.84, "polarisation_of_plasmon_and_onset": "across c", "lowest_plasmon_eV": 10.12, "interband_onset_eV": null, "reflectance_percent": {"450 nm": 26, "550 nm": 23, "633 nm": 19, "650 nm": 18}, "permittivity_at_633_nm": {"ε1": 5.4, "ε2": 2.9}, "dip_in_reflectance": {"wavelength_nm": 700, "reflectance_percent": 15}, "interband_ε2": {"0.5 eV": 12, "0.75 eV": 4.7, "1 eV": 3.2, "1.25 eV": 3.0, "1.5 eV": 2.1, "2 eV": 3.0, "3 eV": 5.4, "5 eV": 3.9}, "colour_CIELAB": {"L*": 54, "a*": -3, "b*": -6, "C*": 7}, "sunlight_absorbed_by_an_opaque_piece_percent": 70, "daylight_through_a_10_nm_film_percent": 65, "width_of_hyperbolic_range_eV": 0.55, "absorption_of_a_small_sphere_in_water_um2_per_um3": {"400 to 700 nm": 12, "700 to 1350 nm": 15}, "mean_interband_ε2_from_800_to_2500_nm": 4.3}, "structure": {"cell": {"a": 3.581, "c": 27.538}, "sites": [["Ca", "6c", 0, 0, 0.2326], ["Ce", "3a", 0, 0, 0], ["N", "6c", 0, 0, 0.3842]], "relaxed_in": "r²SCAN+rVV10", "starting_structure": "a calculated one from the Alexandria database"}, "ground_state": {"method": "r²SCAN+rVV10", "program": "dft", "energy_above_hull_meV_per_atom": 6, "magnetic_order": "ferromagnetic", "kind_of_order_is_decided_in_this_method": false}, "notes_on_the_results": {"notes": ["The free electrons' plasma energy is 2.49 eV (3.0 across c and 0.8 along c). The plasmon is given for light polarised across c, where the crystal conducts best. That polarisation's ε₁ first rises through zero at 1.43 eV, but with an ε₂ of 2.2 that is too damped to count as a plasmon. With such a loss a zero counts only if its width is under a fifth of its energy, and this one's width is 0.35 eV. The lowest zero that is sharp, or has little loss, is the plasmon at 10.12 eV.", "Up to 8 eV, the mean ε₂ of the transitions between bands has a local peak of 6.4 at 3.2 eV. For light polarised across c, the ε₂ of the transitions between bands is already over 1 at 0.3 eV, the lowest energy that is looked at, so no onset is given. A clear window, in which it stays under 1 just above the plasmon, is looked for only where the plasmon lies under 5 eV.", "At 633 nm, depending on the polarisation, it reflects 16% across c and 26% along c, a contrast of 10 points.", "Between 0.5 and 5 eV, a small sphere of it in water absorbs with its most prominent peak at 1.17 eV, where its cross-section for each volume is 24 μm² per μm³ and ε is −2.7 + 3.5i for the polarisation that absorbs most. By 5 eV that cross-section has risen further, to 56. The sphere's plasmon needs ε₁ near −3.5 and a small ε₂.", "From 0.54 eV to 1.09 eV the crystal is hyperbolic: ε₁ is negative for one polarisation and positive for another, and in both larger in size than ε₂. The loss matters least at 0.90 eV, where ε is −9.0 + 4.4i across c and 6.9 + 3.4i along c. Its lower end is set by the positive ε₁, and just beyond it ε is 4.9 + 5.0i along c. Its upper end is set by the negative ε₁, and just beyond it ε is −3.7 + 3.7i across c.", "The remaining notes are on the crystal's structure and ground state.", "The magnetic order is undecided, since the lowest states are too close to rank with confidence."]}, "run_times": {"this_property": ["r²SCAN+rVV10 single point with independent-particle optics (5 atoms, 968 k-points, 52 empty bands, k·p interpolation between the k-points, spin-polarised): 18 min on 4 vCPUs (Intel Xeon)."]}}